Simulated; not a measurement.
{"formula": "Cs3Sb2Cl9", "space_group": "P-3m1", "property": "the gap in a hybrid whose exact exchange follows the crystal's screening at every distance", "method": {"name": "a range-separated dielectric-dependent hybrid, starting from the crystal as relaxed in r²SCAN+rVV10", "program": "dft", "run_in": "DD-RSH-CAM with spin–orbit coupling", "in_general": "DD-RSH-CAM (Chen et al., 2018, Phys. Rev. Materials 2, 073803) has full exact exchange at short range, and at long range a share 1/ε∞, by r²SCAN. Elements beyond Ni bring spin–orbit coupling, except beside some lanthanides. Zero-point motion is omitted. On 37 semiconductors without O or Cu, at measured cells, its mean error was 0.16 eV, and plain HSE06's 0.22. Many oxides' gaps are 0.5 to 1 eV too wide. The DFT code gives the permittivity, the screening and the levels. Our own scripts fit the range, and find the band edges, taking levels between the k-mesh's points from a like hybrid of shorter range."}, "structure": {"cell": {"a": 7.497, "c": 9.232}, "sites": [["Cs", "1a", 0, 0, 0], ["Cs", "2d", "1/3", "2/3", 0.3311], ["Sb", "2d", "1/3", "2/3", 0.8094], ["Cl", "3e", 0.5, 0, 0], ["Cl", "6i", 0.1714, 0.8286, 0.6611]], "relaxed_in": "r²SCAN+rVV10", "starting_structure": "a measured one from the Crystallography Open Database"}, "values": {"band_gap_by_DD-RSH-CAM_in_eV": 3.62, "excess_of_the_least_direct_gap_over_the_band_gap_by_DD-RSH-CAM_in_eV": 0.19, "electronic_permittivity_by_r²SCAN": 3.58, "inverse_range_of_the_screening_in_Å⁻¹": 1.19}, "notes_on_the_results": {"notes": ["The DFT code calculated the crystal as relaxed in r²SCAN+rVV10, with no atom moved, and made its orbitals self-consistent in the dielectric-dependent hybrid DD-RSH-CAM. Here its share of exact exchange falls from 100% at short range to 28.0% at long range, and the rest is PBE's. The share is half way down when two electrons are 0.40 Å apart.", "The share at long range is the inverse of the electronic permittivity, which by perturbation theory in r²SCAN is 3.58, the mean of the principal values 3.54, 3.59 and 3.59.", "The inverse range, μ = 1.19 Å⁻¹, is fitted to the screening, as calculated at 1872 wavevectors in the random-phase approximation on r²SCAN's bands.", "Band gap in DD-RSH-CAM, with spin–orbit coupling: 3.62 eV, indirect, from Γ to A. The least direct gap is 3.81 eV, at Γ. Without the coupling the band gap is 3.87 eV."]}, "run_times": {"this_calculation": ["r²SCAN DFPT permittivity and Born charges with their ground state (14 atoms, 36 k-points, further k-points of its own for the field's response): 32 s on 16 vCPUs (AMD EPYC).", "RPA@r²SCAN dielectric matrix at one q-point with its ground state (14 atoms, 4 k-points, 1,874 empty bands, 150 eV screening cutoff): 97 s on 16 vCPUs (Intel Xeon).", "DD-RSH-CAM single point (14 atoms, 18 k-points): 88 s on 16 vCPUs (Intel Xeon).", "DD-RSH-CAM's screened stand-in single point with band energies (14 atoms, 18 k-points, bands at 3 k-points): 86 s on 16 vCPUs (AMD EPYC).", "r²SCAN+SOC single point with band energies (14 atoms, 18 k-points, with a search for the band edges over many further k-points): 18 s on 16 vCPUs (AMD EPYC).", "DD-RSH-CAM+SOC single point (14 atoms, 18 k-points): 9.3 min on 16 vCPUs (AMD EPYC).", "DD-RSH-CAM's screened stand-in+SOC single point with band energies (14 atoms, 18 k-points, bands at 1 k-point): 5.7 min on 32 vCPUs (AMD EPYC).", "Together these used 6.9 vCPU-hours."]}}